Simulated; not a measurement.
{"formula": "Ba2LaBiO6", "space_group": "C2/m", "property": "point defect", "of": {"defect": "La on Ba's site"}, "method": {"name": "DD-RSH-CAM supercell at one k-point, with the atoms held where r²SCAN left them after a search in PBEsol, and corrected for its size", "program": "VASP 6.6.1, with our DFT code for the band gap and the permittivities, and pydefect 0.10.1 for the correction", "known_error": "This sort of defect wasn't checked systematically, but donors' levels deeper than 0.1 eV were 0.4 eV from measured ones on average, and anion vacancies' 0.2 eV."}, "notes": ["Charges from +1 to −1 were calculated, in a supercell of 60 atoms whose images lie 10.7 Å apart. There, at one mean-value k-point, away from Γ, VASP relaxed nine defect structures with PBEsol, and then, with r²SCAN, the best at each charge that the defect held. A relaxation stops, often at its first step in the second functional, once it is predicted to gain under 4 meV more in the first or 8 meV in the second, and that gain is counted. One that runs out of steps may have up to 50 meV left. The size correction (after Kumagai and Oba) uses a static permittivity of 19 to 29 by axis.", "Where La has a partly filled d or f shell, its levels are less sure, since its structures and spins are r²SCAN's, and a hybrid too can misplace such a shell.", "This La has its usual valence at a charge of +1, so at −1 the last electrons may be trapped on the host's atoms beside it. Only the nearest neighbours are listed, so longer bonds may be left out.", "In our tests on nine oxides of Zn, Cd or main-group metals, DD-RSH-CAM's gap was always wider than the measured one, by 0.7 eV on average. So this gap may be too wide, and levels may lie nearer one edge or both than is given.", "The remaining notes are on the crystal's structure and ground state.", "The gap in r²SCAN is typically 20 to 30% too narrow, by our tests."], "caution": "Some of these results are doubtful; see the notes after them.", "values": {"host_band_gap_eV": 4.63, "stable_charges": null, "transition_levels": [{"charges": "+1/-1", "above_valence_band_eV": null, "below_conduction_band_eV": null}]}, "structure": {"cell": {"a": 10.715, "b": 6.205, "c": 6.27, "beta": 125.11}, "sites": [["Ba", "4i", 0.2475, 0, 0.739], ["La", "2a", 0, 0, 0], ["Bi", "2d", 0, 0.5, 0.5], ["O", "4i", 0.266, 0, 0.1887], ["O", "8j", 0.043, 0.2613, 0.3099]], "relaxed_in": "r²SCAN", "starting_structure": "a calculated one from the Materials Project"}, "ground_state": {"method": "r²SCAN", "program": "our DFT code", "energy_above_hull_meV_per_atom": 0, "magnetic_order": "none"}, "notes_on_the_results": {"notes": ["VASP then ran DD-RSH-CAM on two of the defect's structures and on the perfect cell, with the atoms held. Those are the states that were stable in r²SCAN or might become so, and the hybrid hasn't tested any other charge. The valence-band top is the perfect cell's highest level, moved by r²SCAN's step from its k-point to the true top, and the gap of 4.6 eV is DD-RSH-CAM's by our DFT code. These values leave out spin–orbit coupling, which narrows the ground state's gap by 0.03 eV. DD-RSH-CAM's share of exact exchange falls from 100% at short range to 22% at long range, which is the inverse of the crystal's electronic permittivity, and is half way between at 0.4 Å.", "The study in r²SCAN has these doubts. At a charge of −1, but for the move of the conduction-band bottom to HSE06's, electrons are bound hardly more deeply than in the perfect crystal, if at all, and may lie on the host. So that charge isn't counted. Whether a charge more negative than 0 is stable isn't known, since that turns on an energy that this method can't give. The hybrid ran only on its structures, so a level beside a charge of −1 isn't settled here either.", "As the Fermi level rises through the gap, the defect's charge seems to go from +1 to −1. (+1/−1) isn't settled: at a charge of 0, the search for a trapped electron found only one that has at most a quarter of its orbital on any one atom, and whose depth this method can't give. Such a carrier can still be a small polaron that one atom shares with its neighbours. By r²SCAN or r²SCAN+rVV10, with the self-interaction taken out, most that we examined had over two thirds of their orbital on seven atoms. Whatever that state's energy, the charges +1 and −1 cross 3.42 eV above the valence-band top and 1.22 eV below the conduction-band bottom, so the donor level is at least that deep. The charge of −1 may not be stable at all, since the state at a charge of 0 may lie lower.", "Counting from the valence-band top, the study from r²SCAN's energies, in HSE06's gap of 3.5 eV, has (+1/−1) unsettled at 2.86 eV. Not all of that study's levels are settled.", "At a charge of +1, it has 7 O at 2.46 to 3.25 Å, where Ba had 7 O at 2.71 to 3.15 Å. At a charge of −1, it has 6 O at 2.32 to 3.35 Å, where Ba had 7 O at 2.71 to 3.15 Å (of which 1 O is now 3.37 Å away)."]}, "run_times": {"this_property": ["Our DFT code, r²SCAN DFPT permittivity and Born charges with their ground state (10 atoms, 96 k-points, further k-points of its own for the field's response): 19 s on 16 vCPUs (AMD EPYC).", "Our DFT code, RPA@r²SCAN dielectric matrix at one q-point with its ground state (10 atoms, 4 k-points, 711 empty bands, 150 eV screening cutoff): 15 s on 16 vCPUs (AMD EPYC).", "Our DFT code, DD-RSH-CAM single point (10 atoms, 60 k-points): 68 s on 16 vCPUs (AMD EPYC).", "Our DFT code, DD-RSH-CAM's screened stand-in single point with band energies (10 atoms, 60 k-points, bands at 6 k-points): 2.1 min on 16 vCPUs (AMD EPYC).", "Our DFT code, r²SCAN single point (10 atoms, 60 k-points): 8 s on 4 vCPUs (AMD EPYC).", "Our DFT code, HSE06 single point with band energies (10 atoms, 60 k-points, bands at 6 k-points): 86 s on 16 vCPUs (AMD EPYC).", "Our DFT code, r²SCAN single point with band energies (10 atoms, 5×5×5 k-mesh, bands at 4 k-points): 12 s on 4 vCPUs (AMD EPYC).", "Our DFT code, r²SCAN DFPT Γ-point phonons, permittivity and Born charges with their ground state (10 atoms, 96 k-points, further k-points of its own for the field's response): 30 s on 16 vCPUs (AMD EPYC).", "pydefect, finite-size charge corrections, 18 runs: 2 to 3 s each on 4 vCPUs, summing to 40 s.", "Its runs, timed or not, include those on the perfect crystal, and the semilocal search for the defect's structures."]}}